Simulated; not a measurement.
{"step": "NH2* → NH* + H*", "face": "HfN(100)", "about": "Part of a network of reactions for the thermal atomic layer deposition of HfN on itself. The slab was cut from the crystal at rev-vdW-DF2's lattice (a = 4.529 Å), and is 6.9 Å thick, with its lowest 50% of atoms held and Hf and N outermost. In rev-vdW-DF2 it had the lowest surface energy of 6 endings with the film's own formula, of 6 low-index faces that aren't polar, each in its smallest cell. In rev-vdW-DF2's tests of this slab with Cl, CO and an adatom, a finer k-mesh than the energies' moved an energy of adsorption by up to 0.02 eV (1.1%), a wider cell (where the site was the same) by 0.01 eV (0.6%), and more held layers by 0.07 eV (3.0%), where the percentages are of those energies' mean size. Its low work function can bring the program's warning of density in the vacuum, but 7.5 Å more vacuum moved the energies of NH₃, NH₂ and Br by at most 0.001 eV (0.1% of their binding). Vibrations are taken on a rigid slab, so by the reduced mass the stretch of a bond to one of its N, other than H's, can be a quarter or more too low.", "method": "Plane-wave PAW DFT in our DFT code. rev-vdW-DF2 made the structures and vibrations, from starts that learned potentials proposed, and r²SCAN+rVV10, optB88-vdW and RPBE are single points on those structures. optB88-vdW is close kin to rev-vdW-DF2, so their agreement shows little, and RPBE has no dispersion, so it binds large fragments too weakly. A star marks what is adsorbed. Each fragment is alone in its cell on a clean face, where a film that grows is crowded and rough. Energies are electronic, with no zero-point energy unless they say so. The slab is Hf40N40, with its lowest 40 atoms held, in a cell of 1.03 nm² by 22.5 Å, with a dipole correction. Its k-mesh is 2×2 shifted for structures and 3×3 for energies, which are extrapolated from a Gaussian smearing of 0.2 eV. Each energy had a search for lower electronic states. rev-vdW-DF2's also tested for a magnet, and the other methods have spin only where it found one. Wavenumbers are with the slab held still, so by the reduced mass the stretch of a bond to one of its atoms is too low, by up to about half where that atom is much the lighter. Reactants and products are each at their lowest found, and apart, from runs that aren't among those timed here. Atoms count as bonded within 1.22 times the sum of their covalent radii plus 0.1 Å, and hollows of different stacking aren't told apart.", "search": "The learned potential PET-MAD began 18 scans and 40 guesses with the bonds half made, and refined the lowest, which it also tried at 24 other places. Another learned potential climbed from 32 copies of the lowest tops. DFT tried 2 of the lowest paths, and a lower one may exist. Moves between sites and conformers are taken to be faster than the step. One calculator jumped between all these structures, which is the likely cause of any warning on its trajectory's energy.", "known_errors": ["Against 15 barriers of small molecules on Ru, Rh, Ir and NiAl, derived from measurements (three are those of functionals that match molecular beams, one of them RPBE), the mean absolute error was 0.41 eV (46% of the mean size) in rev-vdW-DF2, 0.50 (55%) in r²SCAN+rVV10, 0.35 (39%) in optB88-vdW and 0.16 (18%) in RPBE. On average rev-vdW-DF2 put the 7 from the gas 0.56 eV (77%) too low, the 5 splittings on the surface 0.29 eV (31%) too low and the 3 recombinations 0.28 eV (22%) too high. In rev-vdW-DF2, 29 differences between them of over 0.2 eV (0.87 on average) were 58% off, and 86% had the right sign. So rev-vdW-DF2 missed our pass mark (0.2 eV and 25%, with differences under 50% off and 85% right in sign). RPBE met it. Trends between faces are barely tested. No measured case had a halogen, a precursor or a large ligand, or was on Mo or a silicide.", "A random 162 steps were searched again on PET-MAD alone, about three times as hard and from another seed. In rev-vdW-DF2 its top was over 0.1 eV lower (about 14% of a typical barrier) in 24, and that much higher in 11. Only 10 of the lower ones were converged saddles that lead to the products, and those were at most 0.5 eV lower.", "As a test of the program alone, VASP made r²SCAN+rVV10 single points on the same structures for 1099 steps of smaller fragments without spin. Its barriers differed from our DFT code's by a mean 0.004 eV (0.6% of their mean size), and by at most 0.03."], "outcome": "The top is a saddle that was converged on DFT's forces, with a negative curvature along its mode. DFT relaxations from its two sides gave the structures before and after it. Those could stop at 0.05 eV/Å, so either may be a shelf and no true minimum.", "top_above_the_reactants_eV": {"rev-vdW-DF2": 1.87, "r²SCAN+rVV10": 1.88, "optB88-vdW": 1.81, "RPBE": 1.72, "range": "0.16 eV, 9% of their mean size (0.07 eV without RPBE)"}, "reaction_energy_eV": {"rev-vdW-DF2": 0.66, "r²SCAN+rVV10": 0.42, "optB88-vdW": 0.47, "RPBE": 0.33, "range": "0.33 eV, 70% of their mean size (0.24 eV without RPBE)", "signs": "agree"}, "rates": {"about": "By transition-state theory, at kT/h over the highest in free energy of the top and the two sides, with no tunnelling, diffusion or count of equivalent paths. Where two fragments meet, a constant is per site, and is to be multiplied by both coverages. The adsorbate's atoms vibrate harmonically on a rigid slab, with imaginary modes and those under 50 cm⁻¹ raised to that, which understates the entropy of what is loosely bound.", "°C": [200, 300, 400], "forward": {"rev-vdW-DF2_zero_point_change_to_the_top_eV": -0.22, "rev-vdW-DF2_prefactor_over_the_top_at_300_°C_per_s": "1.6e+13", "log10_rate_constant_per_s": {"rev-vdW-DF2": [-4.5, -1.3, 0.9], "r²SCAN+rVV10": [-4.7, -1.5, 0.8], "optB88-vdW": [-3.8, -0.8, 1.4], "RPBE": [-2.9, 0.0, 2.0], "range": [1.8, 1.5, 1.2], "range_without_RPBE": [0.9, 0.7, 0.6]}}, "backward": {"rev-vdW-DF2_zero_point_change_to_the_top_eV": -0.02, "rev-vdW-DF2_prefactor_over_the_top_at_300_°C_per_s": "4.7e+12", "log10_rate_constant_per_s": {"rev-vdW-DF2": [0.0, 2.2, 3.8], "r²SCAN+rVV10": [-2.7, 0.0, 1.9], "optB88-vdW": [-1.4, 1.1, 2.8], "RPBE": [-1.8, 0.7, 2.5], "range": [2.7, 2.2, 1.9], "range_without_RPBE": [2.7, 2.2, 1.9]}}}, "in_rev-vdW-DF2": {"apart": {"NH2*": "N to 2 Hf", "H*": "H to 1 Hf", "NH*": "N to 1 Hf"}, "along_the_path": {"before": {"eV_against_the_top_on_the_structures_mesh": -1.78, "parting_N1–H2_Å": 1.02, "bonded": "N to 1 Hf"}, "top": {"eV_against_the_top_on_the_structures_mesh": 0.0, "parting_N1–H2_Å": 1.61, "bonded": "N to 1 Hf; H to 2 Hf"}, "after": {"eV_against_the_top_on_the_structures_mesh": -1.02, "parting_N1–H2_Å": 3.72, "bonded": "N to 1 Hf; H to 1 Hf"}}, "at_the_top": {"bonds_to_the_slab_Å": {"N1–Hf(s)": [1.91], "H2–Hf(s)": [2.05, 2.33]}, "own_bonds_Å": {"N1–H3": 1.02}, "bader_charge_e": -1.07, "bader_charges_e": {"N1": -1.22, "H2": -0.2, "H3": 0.36}, "work_function_eV": {"clean": 2.87, "with_it": 3.21}, "d_band_centre_of_the_bonded_atoms_when_clean_eV": 1.44, "largest_move_of_a_slab_atom_Å": 0.56, "wavenumbers_cm-1": "1183i 148 191 450 645 738 760 1128 3509", "structure_Å": "N1 0.00 0.00 2.32; H2 -0.48 1.42 1.72; H3 -0.06 0.17 3.32; Hf(s) 0.02 -0.07 0.41; Hf(s) -0.96 2.87 -0.04"}}, "run_times": ["a search for a fragment's poses with the learned potential PET-MAD (83 atoms): 262 s on 16 vCPUs (Intel Xeon).", "a search for a step's saddles with the learned potential PET-MAD (83 atoms): 1,508 s on 16 vCPUs (Intel Xeon).", "rev-vdW-DF2 search for a saddle and its ends in our DFT code, with the learned potential PET-MAD choosing the steps (83 atoms): 1,014 s on 16 vCPUs (Intel Xeon).", "rev-vdW-DF2 relaxation of a slab in our DFT code (80 atoms): 41 s on 16 vCPUs (AMD EPYC).", "rev-vdW-DF2 single point on a slab in our DFT code, with a search for lower electronic states, 3 runs (80 to 83 atoms): 29 to 844 s each on 16 vCPUs (AMD EPYC, Intel Xeon).", "r²SCAN+rVV10 single point on a slab in our DFT code, with a search for lower electronic states, 2 runs (80 to 83 atoms): 237 to 399 s each on 16 vCPUs (AMD EPYC, Intel Xeon).", "optB88-vdW single point on a slab in our DFT code, with a search for lower electronic states, 2 runs (80 to 83 atoms): 91 to 164 s each on 16 vCPUs (AMD EPYC, Intel Xeon).", "RPBE single point on a slab in our DFT code, with a search for lower electronic states, 2 runs (80 to 83 atoms): 51 to 55 s each on 16 vCPUs (AMD EPYC).", "searches for saddles and their ends with a learned potential, and not DFT (83 atoms): 16 s on one shared H100.", "rev-vdW-DF2 force constants of an adsorbate by finite differences in our DFT code (83 atoms): 292 s on 16 vCPUs (AMD EPYC)."]}